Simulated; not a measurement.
{"formula": "Cu2HfSe3", "space_group": "C2/m", "property": "infrared spectrum", "method": {"name": "r²SCAN, from the harmonic vibrations at Γ and the Born charges", "program": "dft", "known_error": "In our tests of r²SCAN on 200 measured infrared and Raman lines of 41 crystals, half of the frequencies were within 1.6% and nine in ten within 7%, soft ones worst, but no intensity was compared with a measurement."}, "notes": ["By symmetry, the optical modes are 12Ag + 6Bg, seen in Raman spectra alone; and 5Au + 10Bu, seen in infrared spectra alone.", "Only a few kinds of bond are examined in naming a mode's motion, so it may also stretch others.", "The lines are at their harmonic, transverse frequencies. Stability away from Γ wasn't calculated. Intensities are areas, averaged over directions and for a mole of the formula as it's written. A relative one has the largest as 100, and is null where symmetry forbids the line. Brackets give the direction of the field that is absorbed. Only the main shares of the kinetic energy are given.", "The values leave out spin–orbit coupling.", "The remaining notes are on the crystal's structure and ground state.", "r²SCAN puts Cu's and Ag's filled d levels too high, so such a compound's gap is typically 0.6 to 1.1 eV too narrow, and can close."], "caution": "Some of these results are doubtful; see the notes after them.", "values": {"infrared_active_lines": 15, "strongest_line_cm-1": 107, "its_intensity_km_per_mol": 224, "total_intensity_km_per_mol": 752, "highest_polar_longitudinal_frequency_cm-1": 249, "lines": [{"frequency_cm-1": 43, "symmetry": "Bg", "relative_intensity": null, "raman_active": true, "kinetic_energy": "Hf 42%, Se 37%, Cu 21%"}, {"frequency_cm-1": 43, "symmetry": "Au (∥ b)", "relative_intensity": 0, "raman_active": false, "kinetic_energy": "Cu 87%"}, {"frequency_cm-1": 57, "symmetry": "Ag", "relative_intensity": null, "raman_active": true, "kinetic_energy": "Hf 49%, Se 31%, Cu 20%"}, {"frequency_cm-1": 64, "symmetry": "Bu (⊥ b)", "relative_intensity": 0, "raman_active": false, "kinetic_energy": "Cu 60%, Se 32%"}, {"frequency_cm-1": 78, "symmetry": "Au (∥ b)", "relative_intensity": 0, "raman_active": false, "kinetic_energy": "Se 42%, Cu 38%, Hf 20%"}, {"frequency_cm-1": 78, "symmetry": "Bg", "relative_intensity": null, "raman_active": true, "kinetic_energy": "Se 38%, Cu 32%, Hf 30%"}, {"frequency_cm-1": 79, "symmetry": "Ag", "relative_intensity": null, "raman_active": true, "kinetic_energy": "Cu 60%, Se 37%"}, {"frequency_cm-1": 107, "symmetry": "Ag", "relative_intensity": null, "raman_active": true, "kinetic_energy": "Cu 41%, Se 40%, Hf 18%"}, {"frequency_cm-1": 107, "symmetry": "Au (∥ b)", "relative_intensity": 100, "raman_active": false, "kinetic_energy": "Se 78%, Hf 17%", "motion": "stretches Hf–Se and Cu–Se"}, {"frequency_cm-1": 108, "symmetry": "Ag", "relative_intensity": null, "raman_active": true, "kinetic_energy": "Hf 57%, Cu 25%, Se 18%"}, {"frequency_cm-1": 112, "symmetry": "Bu (⊥ b)", "relative_intensity": 0, "raman_active": false, "kinetic_energy": "Se 42%, Cu 34%, Hf 23%"}, {"frequency_cm-1": 118, "symmetry": "Bu (⊥ b)", "relative_intensity": 3, "raman_active": false, "kinetic_energy": "Cu 70%, Se 30%"}, {"frequency_cm-1": 118, "symmetry": "Bg", "relative_intensity": null, "raman_active": true, "kinetic_energy": "Se 49%, Cu 48%"}, {"frequency_cm-1": 133, "symmetry": "Bu (⊥ b)", "relative_intensity": 6, "raman_active": false, "kinetic_energy": "Cu 42%, Hf 32%, Se 25%"}, {"frequency_cm-1": 135, "symmetry": "Ag", "relative_intensity": null, "raman_active": true, "kinetic_energy": "Cu 61%, Se 36%"}, {"frequency_cm-1": 140, "symmetry": "Bg", "relative_intensity": null, "raman_active": true, "kinetic_energy": "Cu 51%, Se 47%", "motion": "stretches Cu–Se"}, {"frequency_cm-1": 143, "symmetry": "Ag", "relative_intensity": null, "raman_active": true, "kinetic_energy": "Cu 61%, Se 21%, Hf 18%"}, {"frequency_cm-1": 165, "symmetry": "Ag", "relative_intensity": null, "raman_active": true, "kinetic_energy": "Se 87%", "motion": "stretches Hf–Se"}, {"frequency_cm-1": 169, "symmetry": "Bg", "relative_intensity": null, "raman_active": true, "kinetic_energy": "Se 76%, Hf 23%", "motion": "stretches Hf–Se"}, {"frequency_cm-1": 170, "symmetry": "Au (∥ b)", "relative_intensity": 83, "raman_active": false, "kinetic_energy": "Se 76%, Hf 24%", "motion": "stretches Hf–Se"}, {"frequency_cm-1": 175, "symmetry": "Bu (⊥ b)", "relative_intensity": 52, "raman_active": false, "kinetic_energy": "Se 58%, Cu 23%, Hf 19%", "motion": "stretches Cu–Se and Hf–Se"}, {"frequency_cm-1": 179, "symmetry": "Bu (⊥ b)", "relative_intensity": 19, "raman_active": false, "kinetic_energy": "Se 60%, Cu 36%", "motion": "stretches Cu–Se"}, {"frequency_cm-1": 184, "symmetry": "Ag", "relative_intensity": null, "raman_active": true, "kinetic_energy": "Se 71%, Cu 22%", "motion": "stretches Cu–Se"}, {"frequency_cm-1": 187, "symmetry": "Bu (⊥ b)", "relative_intensity": 2, "raman_active": false, "kinetic_energy": "Se 77%, Cu 19%", "motion": "stretches Cu–Se and Hf–Se"}, {"frequency_cm-1": 195, "symmetry": "Bg", "relative_intensity": null, "raman_active": true, "kinetic_energy": "Se 53%, Cu 47%", "motion": "stretches Cu–Se"}, {"frequency_cm-1": 196, "symmetry": "Au (∥ b)", "relative_intensity": 2, "raman_active": false, "kinetic_energy": "Se 53%, Cu 47%", "motion": "stretches Cu–Se"}, {"frequency_cm-1": 199, "symmetry": "Ag", "relative_intensity": null, "raman_active": true, "kinetic_energy": "Se 83%, Cu 16%", "motion": "stretches Cu–Se"}, {"frequency_cm-1": 209, "symmetry": "Bu (⊥ b)", "relative_intensity": 23, "raman_active": false, "kinetic_energy": "Se 56%, Cu 41%", "motion": "stretches Cu–Se"}, {"frequency_cm-1": 214, "symmetry": "Bu (⊥ b)", "relative_intensity": 26, "raman_active": false, "kinetic_energy": "Se 73%, Hf 15%", "motion": "stretches Hf–Se"}, {"frequency_cm-1": 217, "symmetry": "Ag", "relative_intensity": null, "raman_active": true, "kinetic_energy": "Se 62%, Cu 24%", "motion": "stretches Hf–Se and Cu–Se"}, {"frequency_cm-1": 224, "symmetry": "Ag", "relative_intensity": null, "raman_active": true, "kinetic_energy": "Se 57%, Cu 29%", "motion": "stretches Cu–Se and Hf–Se"}, {"frequency_cm-1": 244, "symmetry": "Bu (⊥ b)", "relative_intensity": 19, "raman_active": false, "kinetic_energy": "Se 59%, Hf 26%, Cu 15%", "motion": "stretches Hf–Se"}, {"frequency_cm-1": 245, "symmetry": "Ag", "relative_intensity": null, "raman_active": true, "kinetic_energy": "Se 56%, Cu 30%", "motion": "stretches Cu–Se and Hf–Se"}]}, "structure": {"cell": {"a": 19.151, "b": 3.855, "c": 6.842, "beta": 96.83}, "sites": [["Cu", "4i", 0.045, 0, 0.1596], ["Cu", "4i", 0.2906, 0, 0.5587], ["Hf", "4i", 0.3524, 0, 0.9525], ["Se", "4i", 0.0848, 0, 0.8328], ["Se", "4i", 0.2459, 0, 0.2153], ["Se", "4i", 0.4161, 0, 0.6451]], "relaxed_in": "r²SCAN", "starting_structure": "a calculated one, made by putting other elements into a structure from the Materials Project or the Crystallography Open Database and relaxing it with the learned potential PET-OMat"}, "ground_state": {"method": "r²SCAN", "program": "dft", "energy_above_hull_meV_per_atom": 0, "magnetic_order": "none"}, "notes_on_the_results": {"notes": ["The second strongest line, at 170 cm⁻¹, is 83% as strong as the strongest, so a small error could make them change places.", "The Born charges, as means over directions and each element's atoms, are 0.61 for Cu, 4.07 for Hf and −1.77 for Se. A line's dipole needn't follow from the mean Born charges, since their principal values run from 0.19 to 1.02 for Cu, from 3.09 to 5.65 for Hf and from −3.08 to −0.71 for Se."]}, "run_times": {"this_property": ["r²SCAN DFPT Γ-point phonons, permittivity and Born charges with their ground state (12 atoms, 135 k-points, 600-point k-mesh for the density and further k-points of its own for the field's response): 11 min on 16 vCPUs (Intel Xeon)."]}}